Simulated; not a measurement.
{"formula": "YMgNiPd", "space_group": "F-43m", "property": "orbital make-up of the electronic states", "method": {"name": "r²SCAN, with Löwdin's projections of the states", "program": "our DFT code", "known_error": "In our tests on 61 crystals, our DFT code and VASP agreed within 0.05 eV on a centre and 1 point on a share nine times in ten, but another choice of orbitals often changes a share by 10 to 60% of itself, and typically moves a centre by 0.1 eV, or by 0.3 for an early metal's d and 0.7 for a metal's p."}, "notes": ["Our DFT code projects the states on free atoms' orbitals, made orthogonal by Löwdin's method, and our own script averages over energy, so counts and shares are approximate.", "A shell's centre is the mean energy of the middle 80% of its filled states, over all its element's atoms, and its marks are the means around their 10% and 90% points. Its count includes its share of the bonds, so a formally empty shell has one too.", "Energies are from the Fermi level, and states are counted down to −12 eV, or −17 for Y 4d. A shell may have gaps between its marks, so its centre is a mean and needn't be a level. Weight in a distant band can pull a mark far out, and the centre too.", "Densities of states are of both spins, and are converged to about 5%, except beside narrow peaks and in dips. Those at the Fermi level are averaged over about 0.1 eV, so beside a steep edge they take in its tail.", "The rest of the states lies in shells that aren't named, such as most elements' outer s, or in no orbital, as between the atoms. Most metals' empty p shells aren't projected on, so their neighbours' counts and shares take in part of that weight.", "The d shell of Y is wide enough to take in part of the neighbours' states, so its weight in the filled states and at the Fermi level can be too high."], "structure": {"cell": {"a": 6.591}, "sites": [["Y", "4a", 0, 0, 0], ["Mg", "4b", 0.5, 0.5, 0.5], ["Ni", "4c", 0.25, 0.25, 0.25], ["Pd", "4d", 0.75, 0.75, 0.75]], "relaxed_in": "r²SCAN", "starting_structure": "a calculated one from the Alexandria database"}, "values": {"filled_shells": {"Y 4d": {"electrons_per_atom": 2.3, "centre_eV": -2.43, "lower_mark_eV": -4.4, "upper_mark_eV": -0.4}, "Ni 3d": {"electrons_per_atom": 9.0, "centre_eV": -1.52, "lower_mark_eV": -2.3, "upper_mark_eV": -1.0}, "Pd 4d": {"electrons_per_atom": 9.4, "centre_eV": -3.43, "lower_mark_eV": -4.2, "upper_mark_eV": -2.4}}, "states_at_the_fermi_level_per_eV_per_atom": 0.6, "mean_states_per_eV_per_atom_in_ranges_from_the_fermi_level": {"−1.5 to 0 eV": 1.07, "−0.3 to 0 eV": 0.57, "0 to 0.3 eV": 0.63, "0 to 1.5 eV": 0.55}, "shares_at_the_fermi_level_percent": {"Y 4d": 37, "Ni 3d": 24, "Pd 4d": 7, "the rest": 32}, "states_at_the_fermi_level_per_eV_per_atom_of_its_element": {"Y 4d": 0.89, "Ni 3d": 0.59, "Pd 4d": 0.16}}, "ground_state": {"method": "r²SCAN", "program": "our DFT code", "energy_above_hull_meV_per_atom": 114, "magnetic_order": "none"}, "notes_on_the_results": {"notes": ["Within 1.5 eV of the Fermi level the density of states, per eV and atom and averaged over about 0.1 eV, is highest (5.44) at the lower end of that range. Within 1.5 eV of the Fermi level it is lowest (0.27) at the upper end of that range."]}, "run_times": {"this_property": ["Our DFT code, r²SCAN single point with density of states (4 atoms, 9×9×9 k-mesh, 17×17×17 k-mesh for the density of states): 31 s on 4 vCPUs (Intel Xeon)."]}}